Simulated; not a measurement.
{"formula": "Rb2PdTe3O12", "space_group": "R-3m", "property": "electric field gradients and quadrupole couplings", "method": {"name": "r²SCAN", "program": "dft", "known_error": "In our tests on 74 crystals, 83 quadrupole couplings of various elements lay typically 10% from the measured ones, and within 25% four times in five, though small ones can be far off."}, "notes": ["The gradients are for atoms at rest. Vzz is the tensor's principal value of largest size. A coupling is the size of eQVzz/h, for the isotope's tabulated quadrupole moment Q (Stone, IAEA, INDC(NDS)-0833, 2021). A site's number counts its element's sites in the structure's order.", "Spin–orbit coupling is left out, which can move the gradients at and beside Te. In our tests it moved some heavy elements' by next to nothing, and Bi's in Bi₂Se₃ by over half.", "The remaining notes are on the crystal's structure and ground state.", "In our tests on compounds of Rh, Ir, Pd, Pt or Au with oxygen or a halogen, the gap in r²SCAN was typically 30 to 50% narrower than HSE06's, which may itself be too wide."], "caution": "Some of these results are doubtful; see the notes after them.", "structure": {"cell": {"a": 7.22, "c": 17.146}, "sites": [["Rb", "6c", 0, 0, 0.3738], ["Pd", "3a", 0, 0, 0], ["Te", "9d", 0.5, 0, 0.5], ["O", "18h", 0.1309, 0.8691, 0.19], ["O", "18h", 0.137, 0.863, 0.9412]], "relaxed_in": "r²SCAN", "starting_structure": "a guess, made by putting other elements into another crystal's structure, and relaxing or resizing it with learned potentials"}, "values": {"sites": {"Rb": {"Vzz_1e21_V_per_m2": 1.12, "asymmetry": 0.0, "Vzz_axis": "along c", "isotope": "87Rb", "quadrupole_coupling_size_MHz": 3.61, "highest_NQR_line_MHz": 1.8}, "Pd": {"Vzz_1e21_V_per_m2": null}, "Te": {"Vzz_1e21_V_per_m2": -18.3, "asymmetry": 0.13}, "O1": {"Vzz_1e21_V_per_m2": 14.2, "asymmetry": 0.52, "isotope": "17O", "quadrupole_coupling_size_MHz": 8.82, "highest_NQR_line_MHz": 2.53}, "O2": {"Vzz_1e21_V_per_m2": 15.3, "asymmetry": 0.87, "isotope": "17O", "quadrupole_coupling_size_MHz": 9.48, "highest_NQR_line_MHz": 2.56}}}, "ground_state": {"method": "r²SCAN", "program": "dft", "energy_above_hull_meV_per_atom": 0, "magnetic_order": "none"}, "notes_on_the_results": {"notes": ["In 10²¹ V/m², Vzz comes out as +4.7 (asymmetry 0.00) at Pd. That isn't given as a value, since it's what is left of large parts that cancel, on which our codes have disagreed.", "Where the asymmetry is near 1, Vzz's sign and axis say little."]}, "run_times": {"this_property": ["r²SCAN single point with electric field gradients (18 atoms, 175 k-points): 14 s on 4 vCPUs (Intel Xeon)."]}}